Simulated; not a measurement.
{"formula": "BiInSe3", "space_group": "Cmc2_1", "property": "dielectric response", "method": {"name": "r²SCAN perturbation theory for the field, and r²SCAN+rVV10 finite displacements for the vibrations, at 0 K", "program": "dft", "known_error": "In our tests of r²SCAN on salts of Pb or Bi, without spin–orbit coupling, the static permittivity was typically 17% from the measured one and up to 68% (12 crystals), and the electronic permittivity was typically 26% too low where it was over 10 (6 crystals)."}, "notes": ["r²SCAN can greatly overstate the polar distortion of a salt of Pb or Bi, and the frequencies and the static permittivity may then be well off.", "The indices and the reflectance, at normal incidence, hold well below the gap and above the vibrations, and the polarisability is by Clausius and Mossotti's relation. A single permittivity is a mean over directions, and the single index and the reflectance follow from the mean electronic permittivity. The principal indices are listed lowest first, and the birefringence is their spread.", "Tensors have x along a and y in the plane of a and b, and a Born tensor is that of the atom at its site's listed position, with a row for each direction of the field. An element's sites are numbered in the structure's order.", "The listed frequencies are harmonic, at Γ and transverse, with each degenerate set given once. Stability away from Γ wasn't calculated.", "The remaining notes are on the crystal's structure and ground state.", "Without spin–orbit coupling, the gap in r²SCAN+rVV10 of a compound of Pb, Bi or Po can be far wider than the real one, as it is in PbTe and Bi₂Te₃.", "With spin–orbit coupling a gap in r²SCAN+rVV10 is usually too narrow, so it needn't be nearer the real one than the gap without."], "caution": "Some of these results are doubtful; see the notes after them.", "values": {"static_permittivity": 24.4, "electronic_permittivity": 10.3, "ionic_permittivity": 14.1, "refractive_index": 3.21, "principal_refractive_indices": [2.898, 3.271, 3.434], "birefringence": 0.536, "reflectance_below_the_gap": 0.275, "electronic_polarisability_Å3_per_formula_unit": 25.3, "static_permittivity_tensor": [[30.8, 0, 0], [0, 10.9, 0], [0, 0, 31.6]], "electronic_permittivity_tensor": [[11.8, 0, 0], [0, 8.4, 0], [0, 0, 10.7]], "born_charges_e": [{"site": "Bi", "mean": 4.11, "tensor": [[5.12, 0, 0], [0, 2.3, -0.29], [0, -0.32, 4.91]]}, {"site": "In", "mean": 3.44, "tensor": [[4.32, 0, 0], [0, 1.92, -0.35], [0, -0.34, 4.08]]}, {"site": "Se1", "mean": -2.22, "tensor": [[-2.08, 0, 0], [0, -0.97, 0.27], [0, 0.43, -3.6]]}, {"site": "Se2", "mean": -3.04, "tensor": [[-3.72, 0, 0], [0, -2.43, 0.18], [0, 1.01, -2.96]]}, {"site": "Se3", "mean": -2.29, "tensor": [[-3.64, 0, 0], [0, -0.81, 0.33], [0, 0.29, -2.43]]}], "infrared_active_frequencies_cm-1": [16, 24, 61, 62, 69, 83, 85, 89, 102, 127, 131, 140, 144, 150, 155, 159, 161, 162, 176, 190, 193, 203], "permittivity_that_each_adds": [0.2, 1.55, 0.0, 0.0, 0.27, 0.02, 0.02, 3.96, 3.03, 0.01, 1.53, 1.83, 0.0, 0.49, 0.29, 0.53, 0.02, 0.0, 0.04, 0.23, 0.08, 0.0], "other_optical_frequencies_cm-1": [37, 49, 100, 142, 158], "highest_polar_longitudinal_frequency_cm-1": 203}, "structure": {"cell": {"a": 3.973, "b": 20.005, "c": 7.055}, "sites": [["Bi", "4a", 0, 0.1527, 0], ["In", "4a", 0, 0.3497, 0.0138], ["Se", "4a", 0, 0.0824, 0.3436], ["Se", "4a", 0, 0.2397, 0.6437], ["Se", "4a", 0, 0.4256, 0.3335]], "relaxed_in": "r²SCAN+rVV10", "starting_structure": "a calculated one from the Alexandria database"}, "ground_state": {"method": "r²SCAN+rVV10", "program": "dft", "energy_above_hull_meV_per_atom": 24, "magnetic_order": "none"}, "notes_on_the_results": {"notes": ["Light that passes straight through the layers has indices of 3.271 and 3.434, which differ by 0.163.", "For a field straight across the layers the static permittivity is 10.9. Of the 14.1 that the ions add to the mean permittivity, 3.96 comes from the vibration at 89 cm⁻¹ (kinetic energy 84% Se and 15% Bi), 3.03 from that at 102 cm⁻¹ (67% Se, 22% In and 11% Bi) and 1.83 from that at 140 cm⁻¹ (80% Se and 12% Bi). The lowest vibration that adds 0.1 or more is at 16 cm⁻¹ (37% In, 32% Bi and 31% Se), and adds 0.20. The polar vibrations' mean frequency, weighted by what each adds and taken over inverse squares, is 56 cm⁻¹.", "The lowest optical vibration's kinetic energy is 37% In, 32% Bi and 31% Se, and the highest one's 59% Se, 21% Bi and 20% In.", "The lowest frequency is too near zero to tell whether the crystal would distort, since for such a vibration a real one under 20 cm⁻¹ can't be told from an imaginary one.", "In this method a strain lowers the structure's energy, so it is mechanically unstable, and these values are for it undistorted.", "With so narrow a gap the electronic permittivity can be far off.", "The remaining notes are on the crystal's structure and ground state.", "Another structure of this formula, one built by analogy in space group P2_1/m, lies 22 meV per atom below the crystal."]}, "run_times": {"this_property": ["r²SCAN+rVV10 finite-difference Γ-point phonons with their ground state (10 atoms, 60 k-points): 75 s on 16 vCPUs (AMD EPYC).", "r²SCAN DFPT permittivity and Born charges with their ground state (10 atoms, 60 k-points, 270-point k-mesh for the density and further k-points of its own for the field's response): 86 s on 16 vCPUs (AMD EPYC).", "Together these used 43 vCPU-minutes."]}}